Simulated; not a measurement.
{"formula": "IrPTe", "space_group": "P2_13", "property": "phonon spectrum", "method": {"name": "harmonic phonons by finite displacements in r²SCAN", "program": "The DFT code for the forces and phonopy 4.13 for the interpolation, with our own scripts for the force constants and sums", "known_error": "In our tests of r²SCAN on insulators without moments, the highest optical frequency at Γ, without any longitudinal shift, was typically 1.3% from the measured one (91 crystals) and the entropy at 298 K 1.2% (62), with nine in ten within about 6 and 4%, but one soft polar mode was 30% too low."}, "notes": ["The force constants are from frozen waves at 4 distinct wavevectors, on a superlattice that is at least 12 Å across.", "The LO–TO splitting is from Born charges and ε∞ found by perturbation theory with r²SCAN.", "The optical frequencies at Γ are without the shift of the longitudinal modes.", "The sums over the modes are given whether or not the crystal survives to each temperature, and leave out anharmonicity and thermal expansion.", "An instability between the calculated wavevectors could be missed, as could a weak one to a uniform strain.", "The Debye temperature is that of a Debye spectrum with the same mean frequency, and can lie far from the usual one, which rests on the sound waves.", "The dispersion's lines are in the reciprocal axes of the conventional cell, and run from Γ up to the wave that doubles the primitive cell. A point with * is interpolated, which is least sure for the lowest branches, and can make a real mode imaginary. At ζ = 0 the longitudinal modes have their shift for that direction.", "The values leave out spin–orbit coupling."], "caution": "The crystal's structure or ground state is in some doubt; see the notes after the results.", "structure": {"cell": {"a": 6.063}, "sites": [["Ir", "4a", 0.2702, 0.2702, 0.2702], ["P", "4a", 0.8686, 0.8686, 0.8686], ["Te", "4a", 0.6295, 0.6295, 0.6295]], "relaxed_in": "r²SCAN", "starting_structure": "a calculated one from the Alexandria database"}, "values": {"has_imaginary_modes": false, "highest_frequency_cm-1": 397, "optical_frequencies_at_gamma_cm-1": [111, 119, 119, 119, 129, 129, 158, 158, 158, 171, 175, 175, 175, 194, 194, 199, 199, 199, 209, 209, 209, 334, 334, 343, 343, 343, 363, 369, 369, 369, 384, 384, 384], "highest_longitudinal_frequency_at_gamma_cm-1": 390, "frequencies_at_zone_boundary_cm-1": {"X": [78, 78, 80, 80, 133, 133, 137, 137, 142, 142, 144, 144, 157, 157, 173, 173, 194, 194, 198, 198, 204, 204, 211, 211, 332, 332, 336, 336, 358, 358, 374, 374, 378, 378, 390, 390], "M": [108, 108, 109, 109, 122, 122, 122, 122, 142, 142, 150, 150, 158, 158, 164, 164, 192, 192, 193, 193, 204, 204, 210, 210, 332, 332, 337, 337, 353, 353, 375, 375, 385, 385, 395, 395], "R": [122, 122, 122, 122, 124, 124, 124, 124, 136, 136, 136, 136, 166, 166, 166, 166, 188, 188, 188, 188, 207, 207, 207, 207, 334, 334, 334, 334, 367, 367, 367, 367, 396, 396, 396, 396]}, "dispersion_cm-1": {"(ζ, 0, 0)": {"ζ = 0": [0, 0, 0, 111, 119, 119, 119, 129, 129, 158, 158, 159, 171, 175, 175, 178, 194, 194, 199, 199, 202, 209, 209, 215, 334, 334, 343, 343, 352, 363, 369, 369, 373, 384, 384, 390], "ζ = 1/4*": [41, 42, 76, 107, 109, 125, 128, 129, 133, 152, 153, 158, 165, 167, 175, 176, 194, 195, 196, 201, 203, 206, 210, 213, 333, 334, 337, 342, 352, 366, 368, 372, 375, 379, 389, 390], "ζ = 1/2": [78, 78, 80, 80, 133, 133, 137, 137, 142, 142, 144, 144, 157, 157, 173, 173, 194, 194, 198, 198, 204, 204, 211, 211, 332, 332, 336, 336, 358, 358, 374, 374, 378, 378, 390, 390]}, "(ζ, ζ, 0)": {"ζ = 0": [0, 0, 0, 111, 119, 119, 119, 129, 129, 158, 158, 159, 171, 175, 175, 178, 194, 194, 199, 199, 202, 209, 209, 215, 334, 334, 343, 343, 352, 363, 369, 369, 373, 384, 384, 390], "ζ = 1/4*": [59, 70, 95, 111, 116, 119, 125, 130, 139, 147, 150, 158, 160, 164, 171, 173, 191, 194, 196, 201, 202, 204, 210, 213, 331, 334, 338, 342, 351, 360, 369, 374, 379, 381, 391, 392], "ζ = 1/2": [108, 108, 109, 109, 122, 122, 122, 122, 142, 142, 150, 150, 158, 158, 164, 164, 192, 192, 193, 193, 204, 204, 210, 210, 332, 332, 337, 337, 353, 353, 375, 375, 385, 385, 395, 395]}, "(ζ, ζ, ζ)": {"ζ = 0": [0, 0, 0, 111, 119, 119, 119, 129, 129, 158, 158, 159, 171, 175, 175, 178, 194, 194, 199, 199, 202, 209, 209, 215, 334, 334, 343, 343, 352, 363, 369, 369, 373, 384, 384, 390], "ζ = 1/4*": [79, 79, 110, 113, 120, 122, 127, 129, 132, 146, 148, 155, 160, 160, 168, 169, 190, 192, 196, 199, 203, 203, 210, 213, 330, 333, 339, 341, 351, 358, 372, 373, 382, 384, 394, 394], "ζ = 1/2": [122, 122, 122, 122, 124, 124, 124, 124, 136, 136, 136, 136, 166, 166, 166, 166, 188, 188, 188, 188, 207, 207, 207, 207, 334, 334, 334, 334, 367, 367, 367, 367, 396, 396, 396, 396]}}, "density_of_states": {"bin_width_cm-1": 20, "percent_of_modes": [0, 0, 1, 2, 3, 6, 12, 12, 8, 10, 12, 0, 0, 0, 0, 0, 10, 6, 8, 10]}, "mean_frequency_cm-1": 224, "mean_frequency_by_element_cm-1": {"Ir": 151, "P": 348, "Te": 173}, "debye_temperature_of_the_mean_frequency_K": 430, "widest_gap_cm-1": 115, "branch_groups": [{"branches": 16, "range_cm-1": [0, 178], "kinetic_energy_percent": {"Ir": 58, "Te": 38}}, {"branches": 8, "range_cm-1": [188, 215], "kinetic_energy_percent": {"Te": 69, "Ir": 30}}, {"branches": 12, "range_cm-1": [330, 397], "kinetic_energy_percent": {"P": 94}}], "zero_point_energy_meV_per_atom": 41.7, "vibrational_free_energy_meV_per_atom": {"50 K": 41, "100 K": 39, "200 K": 25, "298 K": 2, "600 K": -112, "1000 K": -321}, "vibrational_entropy_J_per_K_mol_atoms": {"50 K": 1.7, "100 K": 7.5, "200 K": 18.8, "298 K": 27.2, "600 K": 43.6, "1000 K": 56.1}, "isochoric_heat_capacity_J_per_K_mol_atoms": {"50 K": 4.6, "100 K": 12.4, "200 K": 19.8, "298 K": 22.3, "600 K": 24.2, "1000 K": 24.7}, "isochoric_specific_heat_at_298_K_J_per_g_K": 0.191, "mean_on_site_force_constant_N_per_m": {"Ir": 290, "P": 228, "Te": 246}, "rms_displacement_along_one_axis_at_298_K_Å": {"Ir": 0.05, "P": 0.058, "Te": 0.054}, "rms_displacement_along_one_axis_at_0_K_Å": {"Ir": 0.026, "P": 0.041, "Te": 0.029}}, "ground_state": {"method": "r²SCAN", "program": "dft", "energy_above_hull_meV_per_atom": 7, "magnetic_order": "none"}, "notes_on_the_results": {"notes": ["The zone's boundary is listed only where a wave doubles the cell. The softest mode there has 55% of its kinetic energy on Ir and 38% on Te, and moves the atoms mostly across the wavevector.", "The remaining notes are on the crystal's structure and ground state.", "Learned potentials relaxed some other structures of this formula and put them higher, and DFT didn't calculate them, so one may still be lower.", "Without spin–orbit coupling, a narrow gap in r²SCAN of a compound of Sb, Te, Hg or Tl can be too wide as well as too narrow."]}, "run_times": {"this_property": ["r²SCAN single point (12 atoms, 128 k-points): 13 s on 4 vCPUs (AMD EPYC).", "r²SCAN single point, 28 runs: from 12 s (12 atoms, 128 k-points) to 28 s (24 atoms, 64 k-points) on 16 vCPUs (AMD EPYC), summing to 9.5 min.", "r²SCAN DFPT permittivity and Born charges with their ground state (12 atoms, 5×5×5 k-mesh, further k-points of its own for the field's response): 17 s on 16 vCPUs (AMD EPYC).", "phonopy, phonon spectrum and thermal properties from given force constants (12 atoms): 2 s on 4 vCPUs (AMD EPYC).", "phonopy, phonon density of states from given force constants (12 atoms): 2 s on 4 vCPUs (AMD EPYC).", "phonopy, phonon dispersion from given force constants (12 atoms): 1 s on 4 vCPUs (Intel Xeon).", "Together these used 2.6 vCPU-hours."]}}